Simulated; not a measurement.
{"formula": "Y4PdTe2Se", "space_group": "P2/m", "property": "orbital make-up of the electronic states", "method": {"name": "r²SCAN+rVV10, with Löwdin's projections of the states", "program": "our DFT code", "known_error": "In our tests on 61 crystals, our DFT code and VASP agreed within 0.05 eV on a centre and 1 point on a share nine times in ten, but another choice of orbitals often changes a share by 10 to 60% of itself, and typically moves a centre by 0.1 eV, or by 0.3 for an early metal's d and 0.7 for a metal's p."}, "notes": ["Our DFT code projects the states on free atoms' orbitals, made orthogonal by Löwdin's method, and our own script averages over energy, so counts and shares are approximate.", "A shell's centre is the mean energy of the middle 80% of its filled states, over all its element's atoms, and its marks are the means around their 10% and 90% points. Its count includes its share of the bonds, so a formally empty shell has one too.", "Energies are from the Fermi level, and states are counted down to −12 eV, or −17 for Y 4d, Te 5s, Te 5p and Se 4p. A shell may have gaps between its marks, so its centre is a mean and needn't be a level. Weight in a distant band can pull a mark far out, and the centre too.", "Densities of states are of both spins, and are converged to about 5%, except beside narrow peaks and in dips. Those at the Fermi level are averaged over about 0.1 eV, so beside a steep edge they take in its tail.", "The rest of the states lies in shells that aren't named, such as most elements' outer s, or in no orbital, as between the atoms. Most metals' empty p shells aren't projected on, so their neighbours' counts and shares take in part of that weight.", "The d shell of Y is wide enough to take in part of the neighbours' states, so its weight in the filled states and at the Fermi level can be too high.", "These states are calculated without spin–orbit coupling, which would split Se 4p and Te 5p."], "structure": {"cell": {"a": 7.368, "b": 4.125, "c": 7.422, "beta": 109.01}, "sites": [["Y", "2m", 0.2553, 0, 0.7744], ["Y", "2n", 0.2263, 0.5, 0.2142], ["Pd", "1a", 0, 0, 0], ["Te", "1f", 0, 0.5, 0.5], ["Te", "1g", 0.5, 0, 0.5], ["Se", "1e", 0.5, 0.5, 0]], "relaxed_in": "r²SCAN+rVV10", "starting_structure": "a calculated one from the Alexandria database"}, "values": {"filled_shells": {"Y 4d": {"electrons_per_atom": 2.1, "centre_eV": -2.86, "lower_mark_eV": null, "upper_mark_eV": -0.3}, "Pd 4d": {"electrons_per_atom": 9.2, "centre_eV": -3.63, "lower_mark_eV": -4.2, "upper_mark_eV": -3.2}, "Te 5s": {"electrons_per_atom": 1.6, "centre_eV": -12.45, "lower_mark_eV": -12.8, "upper_mark_eV": -11.7}, "Te 5p": {"electrons_per_atom": 4.6, "centre_eV": -4.06, "lower_mark_eV": -5.4, "upper_mark_eV": -2.8}, "Se 4p": {"electrons_per_atom": 4.6, "centre_eV": -4.9, "lower_mark_eV": -5.8, "upper_mark_eV": -3.7}}, "states_at_the_fermi_level_per_eV_per_atom": 0.54, "mean_states_per_eV_per_atom_in_ranges_from_the_fermi_level": {"−1.5 to 0 eV": 0.33, "−0.3 to 0 eV": 0.49, "0 to 0.3 eV": 0.69, "0 to 1.5 eV": 0.55}, "shares_at_the_fermi_level_percent": {"Y 4d": 77, "Te 5p": 5, "Pd 4d": 2, "Se 4p": 1, "the rest": 14}, "states_at_the_fermi_level_per_eV_per_atom_of_its_element": {"Y 4d": 0.83, "Pd 4d": 0.1, "Te 5s": 0.006, "Te 5p": 0.11, "Se 4p": 0.051}}, "ground_state": {"method": "r²SCAN+rVV10", "program": "our DFT code", "energy_above_hull_meV_per_atom": 36, "magnetic_order": "none"}, "notes_on_the_results": {"notes": ["Part of Y 4d lies far down, among the s bands, which pull its lower mark down to −7.8 eV, so that isn't given as a value.", "Within 1.5 eV of the Fermi level the density of states, per eV and atom and averaged over about 0.1 eV, is highest (0.79) at −0.50 eV. It stays above half of that from −0.72 to +0.38 eV. Unaveraged, it is under 0.002, as in a gap or a very light band, from about −2.13 to −1.18 eV."]}, "run_times": {"this_property": ["Our DFT code, r²SCAN+rVV10 single point with density of states (8 atoms, 225 k-points, 1,600-point k-mesh for the density of states): 42 s on 16 vCPUs (AMD EPYC)."]}}